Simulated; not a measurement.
{"formula": "TlCuPS3", "space_group": "P2_1/c", "property": "Seebeck coefficient against doping and temperature", "of": {"carriers": "holes"}, "method": {"name": "Boltzmann equation at a constant relaxation time, on r²SCAN's bands with spin–orbit coupling", "program": "The DFT code and BoltzTraP2 26.3.1", "known_error": "In our only tests with gaps over 1 eV in r²SCAN, on three oxides and TiCoSb, whose gaps reach 2.2 eV, it fell short of all 14 measured coefficients, typically by a third. Our checks add no k-points between the lines that a note describes, so a value can occasionally be off by several times what they show, above all where many bands cross near an edge, as in a supercell."}, "notes": ["Each mass is that of one parabolic band with as many holes and the same conductivity or Seebeck coefficient.", "The values without an axis are for grains of all orientations side by side. In so low a symmetry the axes are the conductivity's principal ones, which are found anew at each doping and temperature.", "While one sign of carrier conducts, the coefficient depends on how the relaxation time changes with energy, and not on its length. The second set of values has scattering in proportion to the density of states, which in doped crystals missed measurements by more, nearly always falling short, and sometimes had the wrong sign.", "Doping only moves the Fermi level in the static crystal's bands, which is crude at 10²¹ per cm³. Phonon drag and polarons are left out, and whether the crystal can be so doped or so heated isn't calculated.", "The remaining notes are on the crystal's structure and ground state.", "r²SCAN puts Cu's and Ag's filled d levels too high, so such a compound's gap is typically 0.6 to 1.1 eV too narrow, and can close.", "With spin–orbit coupling a gap in r²SCAN is usually too narrow, so it needn't be nearer the real one than the gap without."], "caution": "Some of these results are doubtful; see the notes after them.", "structure": {"cell": {"a": 7.498, "b": 8.754, "c": 11.095, "beta": 130.9}, "sites": [["Tl", "4e", 0.1913, 0.0235, 0.2592], ["Cu", "4e", 0.4163, 0.1663, 0.7392], ["P", "4e", 0.4253, 0.606, 0.4259], ["S", "4e", 0.1887, 0.5299, 0.199], ["S", "4e", 0.282, 0.7244, 0.5038], ["S", "4e", 0.29, 0.222, 0.018]], "relaxed_in": "r²SCAN", "starting_structure": "a calculated one from the Materials Project"}, "values": {"net_doping_per_cm3": [1e+18, 1e+19, 1e+20, 1e+21], "seebeck_coefficient_microvolt_per_K": {"300 K": [727, 528, 330, 133], "600 K": [778, 580, 381, 182], "900 K": [816, 617, 419, 221]}, "seebeck_coefficient_with_scattering_by_density_of_states_microvolt_per_K": {"300 K": [693, 495, 298, 109], "600 K": [767, 569, 371, 176], "900 K": [810, 613, 415, 219]}, "seebeck_coefficient_by_axis_microvolt_per_K": {"best conducting": {"300 K": [710, 512, 314, 142], "600 K": [778, 580, 381, 178], "900 K": [830, 631, null, 239]}, "second": {"300 K": [742, 544, 345, 120], "600 K": [781, 583, 385, 190], "900 K": [806, 607, null, 209]}, "third": {"300 K": [730, 532, 334, 135], "600 K": [774, 575, 376, 175], "900 K": [807, 609, 410, 211]}}, "conductivity_over_relaxation_time_1e18_per_ohm_m_s": {"300 K": [0.005, 0.05, 0.49, 4.0], "600 K": [0.0028, 0.028, 0.28, 2.5], "900 K": [0.002, 0.02, 0.2, 1.8]}, "conductivity_over_relaxation_time_by_axis_1e18_per_ohm_m_s": {"best conducting": {"300 K": [0.0061, 0.061, 0.59, 5.0], "600 K": [0.0035, 0.035, 0.34, 3.0], "900 K": [0.0024, 0.024, 0.24, 2.2]}, "second": {"300 K": [0.0058, 0.058, 0.57, 4.4], "600 K": [0.0032, 0.032, 0.32, 2.8], "900 K": [0.0024, 0.024, 0.24, 2.2]}, "third": {"300 K": [0.0032, 0.032, 0.31, 2.6], "600 K": [0.0018, 0.018, 0.18, 1.5], "900 K": [0.0012, 0.012, 0.12, 1.1]}}, "fermi_level_below_the_valence_band_top_eV": {"300 K": [-0.17, -0.11, -0.05, 0.02], "600 K": [-0.39, -0.27, -0.15, -0.03], "900 K": [-0.63, -0.45, -0.27, -0.08]}, "conductivity_mass_in_electron_masses": {"300 K": [5.6, 5.6, 5.7, 7.0], "600 K": [10, 10, 10, 12], "900 K": [14, 14, 14, 15]}, "seebeck_mass_in_electron_masses": {"300 K": [6.1, 6.1, 6.0, 5.1], "600 K": [4.5, 4.5, 4.5, 4.1], "900 K": [4.0, 4.0, 4.0, 3.8]}, "highest_power_factor_over_relaxation_time_1e10_W_per_m_K2_s": {"300 K": 8.3, "600 K": 8.2, "900 K": 9.0}, "doping_at_that_power_factor_per_cm3": {"300 K": 5e+20, "600 K": 8e+20, "900 K": 1e+21}, "seebeck_coefficient_at_that_power_factor_microvolt_per_K": {"300 K": 192, "600 K": 199, "900 K": 221}, "gap_of_these_bands_eV": 2.02}, "ground_state": {"method": "r²SCAN", "program": "dft", "energy_above_hull_meV_per_atom": 0, "magnetic_order": "none"}, "notes_on_the_results": {"notes": ["The holes are so heavy that they may hop rather than move in bands, which the calculation assumes.", "The bands have a gap of 2.02 eV, against a gap of 2.37 eV without spin–orbit coupling.", "Within 0.3 eV of their top, the valence bands have maxima at a point near k = (0.38, 0, −0.71) (2 valleys), at a point near k = (0.5, 0.29, 0) (2 valleys, 0.14 eV lower), at the zone-boundary point k = (0.5, 0.5, 0) (one valley, 0.17 eV lower), at Γ (one valley, 0.23 eV lower) and further off at other points. Here k is in the reciprocal axes of the conventional cell. Valleys with a barrier of under 15 meV between them count as one. Where two bands cross, the interpolation can make the crossing look like a valley.", "The sums count the calculated bands' states within 1.2 eV of the band edges, with BoltzTraP2's limit on the Fermi function's argument (fd._FD_XMAX) set to 60. For the second set, our script finds the mean squared velocity at each energy in bins of 0.005 meV, on up to eight randomly shifted k-meshes.", "BoltzTraP2 interpolated the bands from 417 k-points that symmetry leaves distinct, and misses further points near the edges by about 1 meV. The crystal's lattice planes lie up to 8.8 Å apart, so each k-point near a band edge was put on a line of 12 across the zone, at right angles to those planes. As a check, the sums were repeated with lines of half as many, and with a Fourier series that is smoother from one line to the next, each time with other random shifts. That changes the given tables of Seebeck coefficients and conductivities by 5% or less, with a coefficient's size taken as at least 86 μV/K and at most 500. Any that it changes by over 5%, or doesn't give, is null, as is an axis's coefficient wherever its conductivity is. So is any mass or power factor that rests on one, or itself changes by over 10%, or whose best doping isn't settled.", "The highest power factor is sought among the dopings of 10¹⁷ to 10²¹ per cm³ that give the coefficient the carriers' own sign, and leave the Fermi level within 0.5 eV of the gap. At 900 K it is still rising at one of those limits."]}, "run_times": {"this_property": ["r²SCAN+SOC single point with band energies, 3 runs (24 atoms, 3×3×3 k-mesh): from 33 s (bands at 40 k-points) to 77 s (bands at 112 k-points) on 16 vCPUs, summing to 2.8 min.", "r²SCAN+SOC single point with band energies, 2 runs (24 atoms, 3×3×3 k-mesh): 3.1 min (bands at 138 k-points) and 5.1 min (bands at 139 k-points) on 16 vCPUs (Intel Xeon).", "BoltzTraP2, band interpolation and Boltzmann transport, 3 runs (24 atoms, 26 bands): from 19 s (417 irreducible k-points) to 22 s (269 irreducible k-points) on 4 vCPUs (AMD EPYC), summing to 60 s.", "BoltzTraP2, band interpolation and search for valleys (24 atoms, 26 bands, 146 irreducible k-points): 4 s on 4 vCPUs (Intel Xeon).", "Together these used 3.0 vCPU-hours."]}}